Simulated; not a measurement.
{"formula": "TeO2", "space_group": "Ima2", "property": "Pockels effect", "method": {"name": "r²SCAN perturbation theory for χ⁽²⁾, the Raman tensors, the Born charges and the vibrations at Γ, in a clamped cell at 0 K and at low optical frequency", "program": "The DFT code, with our own scripts for combining those by Veithen, Gonze and Ghosez's formula", "known_error": "In our tests on ten bulk crystals with gaps over 1.5 eV in r²SCAN, a main entry was typically 16% from the measured one and 0.6 to 1.3 times it, but three or four times off against films of AlN and GaN, and other entries were rougher."}, "notes": ["r is in Voigt's notation, with x, y and z along a, b and c. Symmetry gives the entries that aren't listed, and all change sign in the inverted crystal.", "Each largest value is over all polarisations of the light and directions of the field. The field's sense, which isn't given, is the one that makes r positive, and its parts' signs follow that.", "A field E changes the refractive index n by −n³rE/2.", "The values leave out spin–orbit coupling.", "The remaining notes are on the crystal's structure and ground state.", "The gap in r²SCAN is typically 20 to 30% too narrow, by our tests.", "With spin–orbit coupling a gap in r²SCAN is usually too narrow, so it needn't be nearer the real one than the gap without."], "caution": "Some of these results are doubtful; see the notes after them.", "structure": {"cell": {"a": 6.885, "b": 13.096, "c": 4.502}, "sites": [["Te", "4b", 0.25, 0.127, 0], ["Te", "4b", 0.25, 0.6437, 0.2071], ["O", "4b", 0.25, 0.5146, 0.517], ["O", "4b", 0.25, 0.7048, 0.5908], ["O", "8c", 0.0556, 0.148, 0.7104]], "relaxed_in": "r²SCAN", "starting_structure": "a calculated one from the Alexandria database"}, "values": {"largest_r_pm_per_V": 5.18, "largest_n3r_pm_per_V": 46.8, "largest_n3r_over_the_permittivity_along_the_field_pm_per_V": 2.98, "of_the_largest_r": {"light_polarised": "at θ = 44° from z and φ = 0° from x", "field": "at θ = 73° from z and φ = 0° from x", "electrons_part_pm_per_V": 1.96, "ions_part_pm_per_V": 3.22, "clamped_permittivity_along_the_field": 24.6, "vibrations_that_give_most": [{"frequency_cm-1": 35, "part_pm_per_V": 1.82, "kinetic_energy": "74% on O and 26% on Te"}, {"frequency_cm-1": 220, "part_pm_per_V": 0.71, "kinetic_energy": "64% on O and 36% on Te"}, {"frequency_cm-1": 157, "part_pm_per_V": 0.7, "kinetic_energy": "71% on O and 29% on Te"}]}, "of_the_largest_n3r": {"light_polarised": "at θ = 52° from z and φ = 0° from x", "field": "at θ = 74° from z and φ = 0° from x", "refractive_index": 2.109, "r_pm_per_V": 4.99, "electrons_part_pm_per_V": 1.96, "ions_part_pm_per_V": 3.03, "vibrations_that_give_most": [{"frequency_cm-1": 35, "part_pm_per_V": 1.77, "kinetic_energy": "74% on O and 26% on Te"}, {"frequency_cm-1": 220, "part_pm_per_V": 0.69, "kinetic_energy": "64% on O and 36% on Te"}]}, "of_the_largest_n3r_over_the_permittivity": {"light_polarised": "at θ = 51° from z and φ = 0° from x", "field": "at θ = 20° from z and φ = 0° from x", "refractive_index": 2.1, "r_pm_per_V": 3.0, "electrons_part_pm_per_V": 1.33, "ions_part_pm_per_V": 1.67, "clamped_permittivity_along_the_field": 9.31, "vibrations_that_give_most": [{"frequency_cm-1": 240, "part_pm_per_V": 0.85, "kinetic_energy": "55% on O and 45% on Te"}, {"frequency_cm-1": 396, "part_pm_per_V": -0.73, "kinetic_energy": "89% on O and 11% on Te"}]}, "r_pm_per_V": {"r51": 4.96, "r33": 2.01, "r23": -1.55, "r13": 1.01, "r42": -0.58}, "electrons_parts_pm_per_V": {"r51": 1.88, "r33": -0.14, "r23": -0.28, "r13": 1.31, "r42": -0.36}, "ions_parts_pm_per_V": {"r51": 3.08, "r33": 2.15, "r23": -1.27, "r13": -0.3, "r42": -0.23}, "refractive_indices_for_light_polarised": {"along a": 2.273, "along b": 2.157, "along c": 1.899}}, "measured": ["Measured on TeO2 (P41212): refractive index 2.208 (at 1000 nm, in the basal plane).", "Measured on TeO2 (tetragonal, P41212): refractive index 2.4295 (at 589 nm, along c).", "Measured on TeO2 (paratellurite, P41212): refractive index 2.274 (single crystal, at 589.3 nm, in the basal plane).", "Measured on TeO2 (paratellurite, P41212): refractive index 2.43 (single crystal, at 589.3 nm, along c).", "Measured on TeO2 (P41212): refractive index 2.27 (at 589 nm, in the basal plane).", "Measured on TeO2 (paratellurite, P41212): refractive index 2.4112 (at 632.8 nm, along c, 298 K)."], "ground_state": {"method": "r²SCAN", "program": "dft", "energy_above_hull_meV_per_atom": 35, "magnetic_order": "none"}, "notes_on_the_results": {"notes": ["The electrons' response keeps r²SCAN's own gap, which is about 3.4 eV on its k-mesh, though a mesh can miss the band edges. The cell is clamped, as above its acoustic resonances, so the part that a piezoelectric strain adds is left out.", "With the force constants stiffer by an assumed error of 0.06 eV/Å², the largest r would be about 4.44 pm/V. With them as much softer, it could change far more.", "With the force constants stiffer by an assumed error of 0.06 eV/Å², the r in the largest n³r would be about 4.26 pm/V. With them as much softer, it could change far more.", "With the force constants stiffer by an assumed error of 0.06 eV/Å², the r in the largest n³r over the permittivity would be about 2.73 pm/V. With them as much softer, it could change far more.", "The remaining notes are on the crystal's structure and ground state.", "The crystal lies 35 meV per atom above another structure of this formula, a measured one (COD 1520934) in space group P2_12_12_1.", "Another structure of this formula, a measured one (COD 1530871) in space group P4_32_12, lies 34 meV per atom below the crystal."]}, "run_times": {"this_property": ["r²SCAN DFPT Raman tensors and χ⁽²⁾ with their ground state (12 atoms, 16 k-points, 500-point k-mesh for the density and further k-points of its own for the field's response): 2.2 min on 16 vCPUs (AMD EPYC).", "r²SCAN DFPT Γ-point phonons, permittivity and Born charges with their ground state (12 atoms, 48 k-points, 324-point k-mesh for the density and further k-points of its own for the field's response): 49 s on 16 vCPUs (AMD EPYC).", "Together these used 48 vCPU-minutes."]}}